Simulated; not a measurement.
{"formula": "CsNa2Sn2Cl7", "space_group": "Imm2", "property": "orbital make-up of the electronic states", "method": {"name": "r²SCAN+rVV10, with Löwdin's projections of the states", "program": "our DFT code", "known_error": "In our tests on 61 crystals, our DFT code and VASP agreed within 0.05 eV on a centre and 1 point on a share nine times in ten, but another choice of orbitals often changes a share by 10 to 60% of itself, and typically moves a centre by 0.1 eV, or by 0.3 for an early metal's d and 0.7 for a metal's p."}, "notes": ["Our DFT code projects the states on free atoms' orbitals, made orthogonal by Löwdin's method, and our own script averages over energy, so counts and shares are approximate.", "A shell's centre is the mean energy of the middle 80% of its filled states, over all its element's atoms, and its marks are the means around their 10% and 90% points. Its count includes its share of the bonds, so a formally empty shell has one too.", "Energies are from the valence-band top, and states are counted down to −17 eV. A shell may have gaps between its marks, so its centre is a mean and needn't be a level. Weight in a distant band can pull a mark far out, and the centre too.", "The shares of the highest filled and the lowest empty state are means over any states that are degenerate with them. Those within 0.3 eV can differ, since a flatter band nearby can outweigh that state.", "The rest of the states lies in shells that aren't named, such as most elements' outer s, or in no orbital, as between the atoms. Most metals' empty p shells aren't projected on, so their neighbours' counts and shares take in part of that weight.", "The empty d shell of Cs isn't projected on, so the other atoms' shares take in part of that weight.", "These states are calculated without spin–orbit coupling, which would split Cs 5p and Sn 5p.", "The remaining notes are on the crystal's structure and ground state.", "The gap of a halide in r²SCAN+rVV10 is typically 25 to 35% too narrow, by our tests.", "With spin–orbit coupling a gap in r²SCAN+rVV10 is usually too narrow, so it needn't be nearer the real one than the gap without."], "structure": {"cell": {"a": 5.564, "b": 21.985, "c": 5.651}, "sites": [["Cs", "2a", 0, 0, 0], ["Na", "4d", 0, 0.251, 0.4768], ["Sn", "4d", 0, 0.3766, 0.997], ["Cl", "2b", 0, 0.5, 1.0073], ["Cl", "4d", 0, 0.1207, 0.4818], ["Cl", "4d", 0, 0.2466, 0.9727], ["Cl", "4d", 0, 0.3814, 0.5398]], "relaxed_in": "r²SCAN+rVV10", "starting_structure": "a calculated one from the Alexandria database"}, "values": {"filled_shells": {"Cs 5p": {"electrons_per_atom": 6.0, "centre_eV": -8.52, "lower_mark_eV": -8.6, "upper_mark_eV": -8.5}, "Sn 5s": {"electrons_per_atom": 1.9, "centre_eV": -5.48, "lower_mark_eV": -9.3, "upper_mark_eV": -1.0}, "Sn 5p": {"electrons_per_atom": 1.4, "centre_eV": null, "lower_mark_eV": null, "upper_mark_eV": -2.2}, "Cl 3p": {"electrons_per_atom": 5.6, "centre_eV": -3.59, "lower_mark_eV": -5.1, "upper_mark_eV": -2.7}}, "shares_within_0.3_eV_of_the_valence_band_top_percent": {"Cl 3p": 46, "Sn 5s": 36, "Sn 5p": 16, "the rest": 2}, "shares_within_0.3_eV_of_the_conduction_band_bottom_percent": {"Sn 5p": 82, "Cl 3p": 4, "the rest": 13}, "shares_of_the_highest_filled_state_percent": {"Cl 3p": 47, "Sn 5s": 36, "Sn 5p": 15, "the rest": 2}, "shares_of_the_lowest_empty_state_percent": {"Sn 5p": 85, "Cl 3p": 2, "the rest": 13}}, "ground_state": {"method": "r²SCAN+rVV10", "program": "our DFT code", "energy_above_hull_meV_per_atom": 40, "magnetic_order": "none"}, "notes_on_the_results": {"notes": ["Part of Sn 5p lies far down, among the s bands, which pull its lower mark down to −15.9 eV, and can pull its centre too, which comes out at −6.21 eV, so neither is given as a value.", "The highest energy at which Cs 5p holds most of the states is −8.46 eV, with no empty range between that and the next filled states."]}, "run_times": {"this_property": ["Our DFT code, r²SCAN+rVV10 single point with density of states (12 atoms, 5×5×5 k-mesh, 11×11×11 k-mesh for the density of states): 86 s on 16 vCPUs (Intel Xeon)."]}}